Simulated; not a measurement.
{"formula": "In3Sb5O12", "space_group": "I-43m", "property": "band gap", "method": {"name": "HSE06, without phonons or spin–orbit coupling, but for the values that name the coupling", "program": "dft", "known_error": "In our tests on 31 oxides and halides of Zn, Cd, Ga, In, Ge, Sn or Sb, HSE06's gap was nearly always narrower than the measured one, by 0.55 eV on average."}, "notes": ["The change that spin–orbit coupling makes to the gap is from HSE06 made self-consistent with it.", "Coordinates of k are in the reciprocal axes of the conventional cell."], "values": {"band_gap_eV": 3.55, "gap_type": "direct", "valence_top_at": "Γ", "conduction_bottom_at": "Γ", "least_direct_gap_eV": 3.55, "band_gap_with_spin_orbit_eV": 3.54, "least_direct_gap_with_spin_orbit_eV": 3.54}, "structure": {"cell": {"a": 10.582}, "sites": [["In", "12d", 0.25, 0.5, 0], ["Sb", "8c", 0.2412, 0.2412, 0.2412], ["Sb", "12e", 0.2836, 0, 0], ["O", "24g", 0.1027, 0.1027, 0.4028], ["O", "24g", 0.138, 0.138, 0.6607]], "relaxed_in": "r²SCAN", "starting_structure": "a calculated one from the Materials Project"}, "ground_state": {"method": "r²SCAN", "program": "dft", "energy_above_hull_meV_per_atom": 6, "band_gap_eV": 2.93, "band_gap_with_spin_orbit_eV": 2.92, "magnetic_order": "none"}, "notes_on_the_results": {"notes": ["The valence bands are as high at a point near k = (0.2, 0.2, 0), to within 0.01 eV."]}, "run_times": {"this_property": ["HSE06 single point with band energies (40 atoms, 3×3×3 k-mesh, bands at 4 k-points): 68 s on 32 vCPUs (AMD EPYC).", "HSE06 single point with band energies (40 atoms, 2×2×2 k-mesh, bands at 1 k-point): 35 s on 16 vCPUs (AMD EPYC).", "HSE06+SOC single point with band energies (40 atoms, 2×2×2 k-mesh, bands at 1 k-point): 1.7 min on 32 vCPUs (AMD EPYC).", "Together these used 99 vCPU-minutes."]}}